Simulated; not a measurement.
{"formula": "Eu3Ag2", "space_group": "P4/mbm", "property": "surface energy and work function", "of": {"face": "(1 0 0)", "terminations": ["Eu, with Ag at 1.03 Å beneath it as cut", "Ag, with Eu at 0.36 Å beneath it as cut"]}, "method": {"name": "r²SCAN on a slab", "program": "dft", "known_error": "In our r²SCAN tests on four faces of Fe and Ni, work functions were 0.25 to 1.0 eV too low, and Fe's mean surface energy matched measurement; other magnets' are untested."}, "notes": ["The slab was started in the crystal's magnetic order, and no other was tried at the face.", "The surface stress is rough: in our test on one face of a metal, it went from 0.8 to 1.9 N/m with the mesh and the thickness.", "The moments are sizes, for each element's outermost atoms, however deep those lie. Each is within a sphere whose radius is about 0.4 of its atom's shortest bond, so a change in that bond at the face changes the value by that alone.", "The cut breaks 16.4 Eu–Ag (3.28 to 3.33 Å), 10.9 Eu–Eu (3.81 Å) and 2.7 Ag–Ag (2.92 Å) bonds per nm², for the two new faces together.", "The slab's two sides differ, so its energy and stress are their means, and any pair of numbers is in the order of the terminations.", "The slab is bare and stoichiometric. A learned potential (PET-OMat) chose its cut and starting positions, from which r²SCAN relaxed it, with its middle held. A reconstruction may have been missed, and no other thickness was tried.", "The remaining notes are on the crystal's structure and ground state.", "r²SCAN puts Eu's filled 4f levels too high, which narrows the gap of a compound of divalent Eu or closes it, and its volume can be 5% too small.", "r²SCAN can choose the wrong magnetic order in a metal."], "caution": "The crystal's structure or ground state is in some doubt; see the notes after the results.", "values": {"mean_surface_energy_J_per_m2": 0.68, "work_function_eV": [2.6, 2.84], "mean_tensile_surface_stress_averaged_over_directions_N_per_m": 0.4, "outer_atoms_move_out_from_slab_middle_A": [{"Eu": 0.04}, {"Ag": -0.21}], "moment_within_spheres_of_topmost_atoms_μB": [{"Eu": 7.05}, {"Eu": 6.99}], "their_moment_within_spheres_in_the_crystal_μB": [{"Eu": 7.05}, {"Eu": 6.95}]}, "structure": {"cell": {"a": 8.396, "c": 4.357}, "sites": [["Eu", "2a", 0, 0, 0], ["Eu", "4h", 0.1662, 0.6662, 0.5], ["Ag", "4g", 0.377, 0.877, 0]], "relaxed_in": "r²SCAN", "starting_structure": "a measured one from the Crystallography Open Database", "slab": {"atoms": 20, "thickness_A": 16.8, "surface_cell": {"a": 4.36, "b": 8.4, "gamma": 90.0}}}, "ground_state": {"method": "r²SCAN", "program": "dft", "energy_above_hull_meV_per_atom": 2, "magnetic_order": "ferromagnetic"}, "notes_on_the_results": {"notes": ["Another cut of this face gives 0.68 J/m².", "The remaining notes are on the crystal's structure and ground state.", "Learned potentials relaxed some other structures of this formula and put them higher, and DFT didn't calculate them, so one may still be lower."]}, "run_times": {"this_property": ["The learned potential PET-OMat, first guess at the structure, which DFT may not use (10 atoms): 8 s on 4 vCPUs (Intel Xeon).", "The learned potential PET-OMat, screening and relaxations of candidate slabs, 3 runs (at most 96 atoms): from 31 s (1 face) to 3.3 min (11 faces) on 16 vCPUs (AMD EPYC), summing to 4.4 min.", "r²SCAN relaxation in a fixed cell, 5 runs (spin-polarised, cell with vacuum): from 2.2 min (20 atoms, 36 k-points, 4 steps) to 7.2 min (40 atoms, 18 k-points, 4 steps) on 16 vCPUs (Intel Xeon), summing to 23 min.", "r²SCAN single point, 9 runs (spin-polarised): from 43 s (10 atoms, 728 k-points) to 8.9 min (40 atoms, 39 k-points, cell with vacuum) on 16 vCPUs, summing to 39 min.", "Together these used 18 vCPU-hours.", "These runs were for 5 cuts of its faces together."]}}